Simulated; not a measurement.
{"formula": "Pd12AuSn3", "space_group": "P4/mmm", "property": "Mössbauer parameters", "of": {"nucleus": "197Au"}, "method": {"name": "r²SCAN", "program": "dft", "known_error": "Those of linear gold(I) were 11 to 38% too small, and those of square-planar gold(III) up to 1.9 mm/s off, most of all where the measured one is near zero."}, "notes": ["Spin–orbit coupling is left out, which can move the gradients at and beside Au and Sn. In our tests it moved some heavy elements' by next to nothing, and Bi's in Bi₂Se₃ by over half."], "values": {"sites": {"Au": {"isomer_shift_mm_per_s": null, "quadrupole_splitting_mm_per_s": 0.24, "Vzz_1e21_V_per_m2": 2.24, "asymmetry": 0, "Vzz_axis": "along c"}}}, "structure": {"cell": {"a": 4.004, "c": 15.874}, "sites": [["Pd", "1a", 0, 0, 0], ["Pd", "1b", 0, 0, 0.5], ["Pd", "2g", 0, 0, 0.2503], ["Pd", "4i", 0, 0.5, 0.1254], ["Pd", "4i", 0, 0.5, 0.3741], ["Au", "1c", 0.5, 0.5, 0], ["Sn", "1d", 0.5, 0.5, 0.5], ["Sn", "2h", 0.5, 0.5, 0.2461]], "relaxed_in": "r²SCAN", "starting_structure": "a calculated one from the Alexandria database"}, "ground_state": {"method": "r²SCAN", "program": "dft", "energy_above_hull_meV_per_atom": 21, "magnetic_order": "none"}, "notes_on_the_results": {"notes": ["The parameters are for atoms at rest. Velocities are for the γ ray of 77.3 keV. The splitting has the sign of eQVzz, for the ground level's tabulated quadrupole moment Q of +547 mb (Stone, IAEA, INDC(NDS)-0833, 2021).", "At Au the isomer shift comes out as +1.35 mm/s.", "At Au, a coarser mesh of k-points changes the quadrupole splitting by 0.02 mm/s.", "By Löwdin's projections in the DFT code, Au's d orbitals hold 9.69 electrons, and dxy + dx²−y² − (dxz + dyz)/2 − dz² is 0.00, with z along the axis of Vzz. These counts move charge from anions to cations, so they compare only between sites with like neighbours, and to about 0.03 electron. A positive imbalance makes Vzz more positive, but uneven p orbitals, which aren't counted, often outweigh it.", "The isomer shift is against a source in Pt, from the density at the nucleus by a straight line that is fitted to the measured shifts of 12 sites. It misses those by nearly a fifth of their range, so the shift isn't given as a value."]}, "run_times": {"this_property": ["r²SCAN single point with electric field gradients (16 atoms, 726 k-points): 1.8 min on 4 vCPUs (Intel Xeon).", "r²SCAN single point with electric field gradients on a coarser k-mesh as a check (16 atoms, 324 k-points): 76 s on 4 vCPUs (Intel Xeon).", "r²SCAN single point (16 atoms, 864 k-points): 18 s on 16 vCPUs (AMD EPYC).", "Together these used 17 vCPU-minutes."]}}